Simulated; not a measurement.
{"formula": "Y3Ru2Rh", "space_group": "Cmmm", "property": "relaxed structure and formation energy", "method": {"name": "r²SCAN", "program": "dft", "known_error": "On alloys and other crystals with few anions or none in our tests, it missed measured formation enthalpies by 0.05 eV per atom and volumes by 1.5% on average. Its competing phases and elements may have used any of our builds. Put on one zero, their energies agreed within 0.13 meV per atom in nine of ten, but about one magnetic run in fifty ended in another state."}, "notes": ["A learned potential took the relaxation's first steps, and DFT finished it. No distortion of lower symmetry was looked for, except any that an order of spins or orbitals brings, so the crystal may be unstable against one.", "The hull is built from a list of measured and predicted phases of these elements, in the same method. Most of those were relaxed by a learned potential and then loosely by DFT, which in a few left the potential's cell as it was.", "In our tests the cohesive energies of 22 transition metals missed by 0.4 eV per atom on average, and a compound carries its elements' errors in proportion.", "The states at the Fermi level are averaged over about 0.1 eV.", "A label such as Y1 counts that element's sites, in the structure's order.", "The formation energy is relative to hcp Y (ferromagnetic in r²SCAN, unlike the real metal; the moments lower that metal by about 40 meV per Y atom), hcp Ru and fcc Rh.", "Our list of phases has no other structure of this formula, so none was compared."], "values": {"formation_energy_eV_per_atom": -0.502, "energy_above_hull_meV_per_atom": 13, "cohesive_energy_eV_per_atom": 5.57, "band_gap_eV": 0.0, "states_at_fermi_level_per_eV_per_atom": 0.53, "unenhanced_sommerfeld_coefficient_mJ_per_K2_per_mol_of_atoms": 1.24, "density_g_per_cm3": 8.07, "volume_Å3_per_atom": 19.62, "magnetic_order": "none", "dimensions_of_bonding": 3, "is_polar": false, "nearest_neighbours_Å": {"Y–Ru": 2.92, "Y–Rh": 2.95}, "neighbours": {"Y1": "6 Ru (4 at 2.94 and 2 at 2.95 Å), 2 Rh at 2.95 Å and 6 Y (1 at 3.37, 4 at 3.39 and 1 at 3.42 Å)", "Y2": "5 Ru (1 at 2.92, 3 at 2.93 and 1 at 2.94 Å), 3 Rh (2 at 2.95 and 1 at 2.96 Å) and 6 Y at 3.36 to 3.43 Å", "Ru1": "8 Y (4 at 2.92 and 4 at 2.94 Å) and 6 Ru (2 at 3.40 and 4 at 3.41 Å)", "Ru2": "8 Y (4 at 2.94 and 4 at 2.95 Å), 2 Ru at 3.40 Å and 4 Rh at 3.40 Å", "Ru3": "8 Y (6 at 2.93 and 2 at 2.94 Å), 4 Ru (2 at 3.39 and 2 at 3.41 Å) and 2 Rh at 3.40 Å", "Rh": "8 Y (6 at 2.95 and 2 at 2.96 Å), 4 Ru at 3.40 Å and 2 Rh at 3.40 Å"}, "lowest_mixture_of_other_formulas": [{"formula": "Y3RuRh2", "space_group": "Cmmm", "share_of_atoms": 0.5, "formation_energy_eV_per_atom": -0.706, "structure_is_from": "Alexandria"}, {"formula": "Y3Ru2", "space_group": "I4/mmm", "share_of_atoms": 0.312, "formation_energy_eV_per_atom": -0.331, "structure_is_by_analogy": true}, {"formula": "YRu2", "space_group": "P6_3/mmc", "share_of_atoms": 0.188, "formation_energy_eV_per_atom": -0.314, "structure_is_from": "the Materials Project"}], "energy_above_that_mixture_meV_per_atom": 13}, "structure": {"cell": {"a": 4.809, "b": 14.414, "c": 6.793}, "sites": [["Y", "4k", 0, 0, 0.2481], ["Y", "8n", 0, 0.3341, 0.2473], ["Ru", "2b", 0.5, 0, 0], ["Ru", "2c", 0.5, 0, 0.5], ["Ru", "4i", 0, 0.1673, 0], ["Rh", "4j", 0, 0.1666, 0.5]], "relaxed_in": "r²SCAN", "before_relaxation": {"source": "a guess, made by putting other elements into another crystal's structure, and relaxing or resizing it with learned potentials", "space_group": "Cmmm", "cell": {"a": 4.804, "b": 14.408, "c": 6.777}, "sites": [["Y", "4k", 0, 0, 0.2474], ["Y", "8n", 0, 0.3342, 0.2466], ["Ru", "2b", 0.5, 0, 0], ["Ru", "2c", 0.5, 0, 0.5], ["Ru", "4i", 0, 0.1672, 0], ["Rh", "4j", 0, 0.1654, 0.5]]}}, "notes_on_the_results": {"notes": ["The relaxed crystal is itself among the listed phases, one built by analogy with a form of Y₃RhPd₂.", "No lower state came from starting with parallel or opposed spins."]}, "run_times": {"relaxation_and_ground_state": ["The learned potential PET-MAD, first guess at the structure, which DFT may not use (12 atoms): 16 s on 4 vCPUs (AMD EPYC).", "r²SCAN single point, 8 runs (12 atoms): from 13 s (144 k-points, light settings) to 87 s (144 k-points, spin-polarised, light settings) on 4 vCPUs (Intel Xeon), summing to 4.8 min.", "r²SCAN single point, 4 runs: from 10 s (12 atoms, 420 k-points) to 43 s (24 atoms, 72 k-points, spin-polarised, light settings) on 16 vCPUs, summing to 1.7 min.", "r²SCAN relaxation, 2 runs (12 atoms, 4 steps): 10 s (160 k-points) and 16 s (420 k-points) on 16 vCPUs.", "r²SCAN single point with band energies (12 atoms, 192 k-points, bands at 190 k-points): 11 s on 16 vCPUs (AMD EPYC).", "Together these used 57 vCPU-minutes."]}}